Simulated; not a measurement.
{"formula": "K4HgP2", "space_group": "R-3m", "property": "refractive index and optical absorption", "method": {"name": "r²SCAN+rVV10 by independent particles, moved to HSE06's gap, without excitons, local fields, phonons or spin–orbit coupling", "program": "dft", "known_error": "In our tests on 54 crystals with direct gaps over 1.2 eV, it missed the refractive index measured below the gap by 3% on average, while Abbe numbers were about a quarter too high, and absorption near the edge was often only half the measured."}, "notes": ["If p, d or f levels of Hg form a band edge, spin–orbit coupling mixes them, which can brighten a weak or forbidden transition, though not one that parity forbids, and can shrink the spread between polarisations.", "The onsets share the error of HSE06's gap. In our tests on 150 semiconductors to which it gave 1 to 4 eV, HSE06 missed the measured gap by 0.3 eV on average, and was up to about 1 eV too narrow in ionic ones.", "The remaining notes are on the crystal's structure and ground state.", "The gap in r²SCAN+rVV10 is typically 20 to 30% too narrow, by our tests."], "caution": "Some of these results are doubtful; see the notes after them.", "values": {"refractive_index_at_long_wavelengths": 2.28, "electronic_permittivity": 5.19, "refractive_index_at_589_nm": 2.74, "refractive_index_at_589_nm_by_polarisation": {"across c": 2.25, "along c": 3.51}, "birefringence_at_long_wavelengths": 0.702, "birefringence_at_589_nm": 1.254, "abbe_number": null, "onset_of_direct_absorption_at_1_per_μm_eV": 2.28, "onset_above_band_gap_eV": 0.59, "onset_of_direct_absorption_at_10_per_μm_eV": 2.54, "direct_absorption_at_589_nm_per_μm": 0.44, "efficiency_of_an_ideal_solar_cell_0.5_μm_thick_by_direct_absorption_percent": 14.3}, "structure": {"cell": {"a": 5.606, "c": 26.972}, "sites": [["K", "6c", 0, 0, 0.2072], ["K", "6c", 0, 0, 0.3893], ["Hg", "3a", 0, 0, 0], ["P", "6c", 0, 0, 0.0885]], "relaxed_in": "r²SCAN+rVV10", "starting_structure": "a measured one from the Crystallography Open Database"}, "ground_state": {"method": "r²SCAN+rVV10", "program": "dft", "energy_above_hull_meV_per_atom": 0, "magnetic_order": "none"}, "notes_on_the_results": {"notes": ["Every transition is moved up by 0.41 eV, which makes the least direct gap 1.77 eV, as in HSE06. The band gap in HSE06 is 1.69 eV, and without phonons nothing is absorbed between the two.", "The transition across r²SCAN+rVV10's least direct gap, at Γ, is forbidden or nearly so: its Kane energy 2|p|²/m is under 0.01 eV. The first transition at that point whose mean Kane energy is 1 eV or more lies 0.77 eV higher.", "Direct absorption that is under 1 per μm, but can still matter in a thick piece, begins at the least direct gap of 1.77 eV.", "Some polarisation reaches 1 per μm at 2.22 eV, and at 2.32 eV all of them do, a spread of 0.10 eV. By axis, it is first reached at 2.22 eV across c and 2.32 eV along c.", "Up to 9 eV, the mean ε₂, smoothed, has peaks of 7.5 at 2.9 eV, 7.2 at 4.9 eV and 4.5 at 6.1 eV.", "Light of 589 nm lies above the direct gap, so the index there is the real part of a complex one, which we haven't tested and which can change fast with the wavelength. The mean index rises by 1.3386 from 656 to 486 nm, for an Abbe number of 1.3, which doesn't count, since the crystal absorbs at or near those wavelengths.", "Sunlight (AM1.5G) offers 22.8 mA/cm² above the band gap of 1.69 eV, of which a film 500 nm thick on a mirror, with no reflection at its front, absorbs 11.3 by direct transitions. With only the radiative loss of a perfect absorber with that gap, a film's efficiency would be 14.3%."]}, "run_times": {"this_property": ["HSE06 single point with band energies (7 atoms, 64 k-points, bands at 2 k-points): 18 s on 16 vCPUs (AMD EPYC).", "r²SCAN+rVV10 single point with independent-particle optics, 2 runs (7 atoms, 108 k-points): 13 s (1 k-point for the optics, 13 empty bands) and 2.6 min (43 empty bands) on 4 vCPUs (AMD EPYC).", "Together these used 16 vCPU-minutes."]}}